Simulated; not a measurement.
{"formula": "C16H17NO", "space_group": "P2_1", "property": "relaxed structure and formation energy", "method": {"name": "r²SCAN+rVV10", "program": "dft", "known_error": "On molecular and organic crystals with hydrogen in our tests, none with a Hubbard U, it put 14 formation energies 0.1 eV per atom below their measured enthalpies, and made volumes 5% too small, on average. Its competing phases and elements may have used any of our builds. Put on one zero, their energies agreed within 0.13 meV per atom in nine of ten, but about one magnetic run in fifty ended in another state."}, "notes": ["The hull is built from a list of measured and predicted phases of these elements, in the same method. Most of those were relaxed by a learned potential and then loosely by DFT, which in a few left the potential's cell as it was.", "The formation energy leaves out zero-point energy, which matters with so much hydrogen, and in our tests those of compounds rich in N–H bonds lay 0.06 to 0.19 eV per atom below their measured enthalpies.", "The cohesive energy is relative to free atoms, and not to free molecules.", "An organic compound can lie far above the hull and still keep, since its bonds change only over high barriers.", "The groups are judged by their atoms' distances, and leave out bonds to metals.", "A label such as C1 counts that element's sites, in the structure's order.", "The formation energy is relative to graphite, H₂ molecules, O₂ molecules and N₂ molecules.", "Our list of phases has no other structure of this formula, so none was compared.", "In a crystal of molecules, the gap in r²SCAN+rVV10 was typically 35 to 45% narrower than by G₀W₀ in our tests."], "values": {"formation_energy_eV_per_atom": -0.064, "energy_above_hull_meV_per_atom": 181, "cohesive_energy_eV_per_atom": 4.94, "band_gap_eV": 4.01, "gap_is_direct": false, "least_direct_gap_eV": 4.02, "density_g_per_cm3": 1.32, "volume_Å3_per_atom": 8.61, "magnetic_order": "none", "covalent_groups_of_non_metals_per_formula_unit": {"C16H17NO": 1}, "dimensions_of_bonding": 0, "is_polar": true, "nearest_neighbours_Å": {"H–O": 1.0, "H–N": 1.02, "C–H": 1.08, "C–C": 1.39, "C–O": 1.41}, "neighbours": {"C1, C2, C3, C4, C5, C8, C10, C11, C14 and C16": "1 H at 1.08 to 1.09 Å and 2 C at 1.39 to 1.40 Å (C–C–C 119 to 121°)", "C6": "2 H at 1.09 Å (109° apart), 1 N at 1.49 Å and 1 C at 1.54 Å (N–C–C 90°)", "C7 and C12": "3 C at 1.39 to 1.54 Å", "C9": "2 H at 1.09 Å (109° apart) and 2 C at 1.54 Å (C–C–C 87°)", "C13": "1 O at 1.41 Å and 3 C (2 at 1.53 and 1 at 1.54 Å)", "C15": "1 H at 1.09 Å, 1 N at 1.50 Å and 2 C at 1.53 and 1.54 Å", "H1, H2, H3, H4, H5, H6, H7, H8, H9, H10, H11, H12, H15, H16 and H17": "1 C at 1.08 to 1.09 Å", "H13": "1 O at 1.00 Å, facing 1 N at 1.73 Å (O–H···N 156°)", "H14": "1 N at 1.02 Å", "O": "1 H at 1.00 Å and 1 C at 1.41 Å", "N": "1 H at 1.02 Å and 2 C at 1.49 and 1.50 Å (C–N–C 90°)"}, "lowest_mixture_of_other_formulas": [{"formula": "CH4", "space_group": "I-43m", "share_of_atoms": 0.429, "formation_energy_eV_per_atom": -0.258, "structure_is_from": "the Materials Project"}, {"formula": "C", "share_of_atoms": 0.371}, {"formula": "NH3·H2O", "space_group": "Pbca", "share_of_atoms": 0.2, "formation_energy_eV_per_atom": -0.675}], "energy_above_that_mixture_meV_per_atom": 181}, "structure": {"cell": {"a": 7.674, "b": 10.094, "c": 8.378, "beta": 111.82}, "sites": [["C", "2a", -0.0132, 0, 0.259], ["C", "2a", 0.0837, 0.7321, 0.7464], ["C", "2a", 0.0901, 0.2545, 0.3822], ["C", "2a", 0.1371, 0.6043, 0.8077], ["C", "2a", 0.163, 0.0231, 0.3864], ["C", "2a", 0.2054, 0.6127, 0.4245], ["C", "2a", 0.2162, 0.1507, 0.4504], ["C", "2a", 0.2516, 0.1398, 0.9745], ["C", "2a", 0.2493, 0.6022, 0.2603], ["C", "2a", 0.2729, 0.1209, 0.8184], ["C", "2a", 0.3356, 0.2484, 0.0769], ["C", "2a", 0.379, 0.2086, 0.762], ["C", "2a", 0.4057, 0.184, 0.5926], ["C", "2a", 0.4409, 0.3359, 0.0214], ["C", "2a", 0.4533, 0.5703, 0.3789], ["C", "2a", 0.4638, 0.3162, 0.8661], ["H", "2a", 0.0531, 0.3999, 0.7879], ["H", "2a", 0.085, 0.5585, 0.43], ["H", "2a", 0.1289, 0.354, 0.4315], ["H", "2a", 0.18, 0.8138, 0.7982], ["H", "2a", 0.1679, 0.0712, 1.0159], ["H", "2a", 0.1808, 0.5188, 0.1778], ["H", "2a", 0.198, 0.7148, 0.4631], ["H", "2a", 0.2049, 0.0375, 0.7377], ["H", "2a", 0.2743, 0.5869, 0.9063], ["H", "2a", 0.2284, 0.6916, 0.1827], ["H", "2a", 0.2577, 0.9399, 0.4338], ["H", "2a", 0.318, 0.2651, 0.1979], ["H", "2a", 0.4249, 0.3797, 0.5478], ["H", "2a", 0.4655, 0.5996, 0.6331], ["H", "2a", 0.4533, 0.8853, 0.175], ["H", "2a", 0.5053, 0.4217, 0.0986], ["H", "2a", 0.5117, 0.4802, 0.3463], ["O", "2a", 0.4876, 0.2936, 0.5427], ["N", "2a", 0.3888, 0.5488, 0.5249]], "relaxed_in": "r²SCAN+rVV10", "before_relaxation": {"source": "a measured one from the Crystallography Open Database", "space_group": "P2_1", "cell": {"a": 7.901, "b": 10.334, "c": 8.616, "beta": 111.72}, "sites": [["C", "2a", 0.0018, 0, 0.2654], ["C", "2a", 0.0699, 0.7232, 0.7353], ["C", "2a", 0.0991, 0.2455, 0.3884], ["C", "2a", 0.1183, 0.5997, 0.7972], ["C", "2a", 0.1722, 0.0228, 0.3895], ["C", "2a", 0.2112, 0.6041, 0.4196], ["C", "2a", 0.2228, 0.1459, 0.454], ["C", "2a", 0.2533, 0.1358, 0.9638], ["C", "2a", 0.2568, 0.5996, 0.2617], ["C", "2a", 0.2752, 0.1168, 0.8124], ["C", "2a", 0.3349, 0.2398, 0.0638], ["C", "2a", 0.3788, 0.2023, 0.7591], ["C", "2a", 0.4066, 0.1778, 0.5938], ["C", "2a", 0.4364, 0.3246, 0.0124], ["C", "2a", 0.4546, 0.5679, 0.3766], ["C", "2a", 0.4588, 0.306, 0.8609], ["H", "2a", 0.0305, 0.4165, 0.775], ["H", "2a", 0.1071, 0.5514, 0.4125], ["H", "2a", 0.1303, 0.3291, 0.4285], ["H", "2a", 0.1508, 0.7915, 0.7768], ["H", "2a", 0.1832, 0.0782, 0.9977], ["H", "2a", 0.1961, 0.5306, 0.185], ["H", "2a", 0.1986, 0.6913, 0.4557], ["H", "2a", 0.2201, 0.0462, 0.746], ["H", "2a", 0.2315, 0.5845, 0.8806], ["H", "2a", 0.2431, 0.6819, 0.2042], ["H", "2a", 0.2532, 0.9543, 0.4295], ["H", "2a", 0.3211, 0.2521, 0.1654], ["H", "2a", 0.425, 0.3663, 0.551], ["H", "2a", 0.451, 0.5893, 0.608], ["H", "2a", 0.4713, 0.8642, 0.1721], ["H", "2a", 0.4909, 0.3953, 0.079], ["H", "2a", 0.4976, 0.4882, 0.3417], ["O", "2a", 0.4871, 0.2866, 0.5455], ["N", "2a", 0.3894, 0.5431, 0.5174]]}}, "measured": ["Measured at 291 K: a = 7.901 Å, b = 10.334 Å, c = 8.616 Å and β = 111.72° (Hua et al., The Journal of organic chemistry, 2014; COD 4030211). The relaxed volume is 7.8% smaller. In the measured cell, the relaxed fractional coordinates put every atom but H within 0.15 Å of its measured place, and every H within 0.33 Å. A measured place of H is often rough, above all where it was found with X-rays, which hardly see H and put it too near the atom that it is bonded to."], "notes_on_the_results": {"notes": ["DFT reaches this structure both by itself and after a learned potential has taken the relaxation's first steps. No distortion of lower symmetry was looked for, except any that an order of spins or orbitals brings, so the crystal may be unstable against one.", "Its volume ends 8% smaller than in the measured structure from which it began. The calculation leaves out thermal and zero-point expansion.", "The strongest bonds, judged by their lengths, form separate C₁₆H₁₇ON groups, and the shortest contact between those is H–N at 1.73 Å. Between atoms other than H it is O–N at 2.67 Å.", "No moments survive from a start with parallel spins.", "The band gap is indirect, from Γ to the zone-boundary point k = (0.5, 0, −0.5). The least direct gap lies at Γ. Here k is in the reciprocal axes of the conventional cell."]}, "run_times": {"relaxation_and_ground_state": ["The learned potential PET-MAD, first guess at the structure, which DFT may not use (70 atoms): 60 s on 4 vCPUs (Intel Xeon).", "r²SCAN+rVV10 single point, 2 runs (70 atoms, 16 k-points, spin-polarised): 22 to 24 s each on 16 vCPUs (Intel Xeon).", "r²SCAN+rVV10 relaxation, 4 runs (70 atoms): from 34 s (12 k-points, 6 steps) to 71 s (16 k-points, 13 steps) on 16 vCPUs (Intel Xeon), summing to 3.0 min.", "r²SCAN+rVV10 single point with band energies, 2 runs (70 atoms, 20 k-points): 41 s (bands at 20 k-points) and 69 s (bands at 68 k-points) on 16 vCPUs (Intel Xeon).", "Together these used 93 vCPU-minutes."]}}